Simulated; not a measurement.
{"formula": "Ca3Pt2Ga2", "space_group": "Pbcm", "property": "electric field gradients and quadrupole couplings", "method": {"name": "r²SCAN", "program": "dft", "known_error": "These runs use's own PAW data, which differ from the ground state's."}, "notes": ["The gradients are for atoms at rest. Vzz is the tensor's principal value of largest size. A coupling is the size of eQVzz/h, for the isotope's tabulated quadrupole moment Q (Stone, IAEA, INDC(NDS)-0833, 2021). A site's number counts its element's sites in the structure's order.", "Spin–orbit coupling is left out, which can move the gradients at and beside Pt. In our tests it moved some heavy elements' by next to nothing, and Bi's in Bi₂Se₃ by over half.", "We haven't compared a gradient at Pt with measurement, so the known error doesn't cover it."], "caution": "Some of these results are doubtful; see the notes after them.", "values": {"sites": {"Ca1": {"Vzz_1e21_V_per_m2": 2.27, "asymmetry": 0.58, "isotope": "43Ca", "quadrupole_coupling_size_MHz": 2.24, "highest_NQR_line_MHz": 0.463}, "Ca2": {"Vzz_1e21_V_per_m2": -3.04, "asymmetry": 0.86, "isotope": "43Ca", "quadrupole_coupling_size_MHz": 3.0, "highest_NQR_line_MHz": 0.591}, "Pt": {"Vzz_1e21_V_per_m2": 31.5, "asymmetry": 0.6, "Vzz_axis": "at 90° to its shortest bond (to Ga)"}, "Ga1": {"Vzz_1e21_V_per_m2": -5.7, "asymmetry": 0.21, "isotope": "69Ga", "quadrupole_coupling_size_MHz": 23.6, "highest_NQR_line_MHz": 11.9}, "Ga2": {"Vzz_1e21_V_per_m2": 10.1, "asymmetry": 0.29, "isotope": "69Ga", "quadrupole_coupling_size_MHz": 41.8, "highest_NQR_line_MHz": 21.2}}}, "structure": {"cell": {"a": 5.76, "b": 7.873, "c": 13.784}, "sites": [["Ca", "4d", 0.1304, 0.2422, 0.25], ["Ca", "8e", 0.3571, 0.6067, 0.5984], ["Pt", "8e", 0.1386, 0.5306, 0.0934], ["Ga", "4c", 0.1192, 0.25, 0], ["Ga", "4d", 0.3552, 0.5904, 0.25]], "relaxed_in": "r²SCAN", "starting_structure": "a calculated one from the Materials Project"}, "ground_state": {"method": "r²SCAN", "program": "dft", "energy_above_hull_meV_per_atom": 0, "magnetic_order": "none"}, "notes_on_the_results": {"notes": ["By Löwdin's projections in the DFT code, Pt's d orbitals hold 9.09 electrons, and dxy + dx²−y² − (dxz + dyz)/2 − dz² is −0.15, with z along the axis of Vzz. These counts move charge from anions to cations, so they compare only between sites with like neighbours, and to about 0.03 electron. A positive imbalance makes Vzz more positive, but uneven p orbitals, which aren't counted, often outweigh it.", "The gradient at Pt is what is left of large parts that cancel.", "At Ca1, Ca2, Ga1 and Ga2, a coarser mesh of k-points may change the gradient by up to a quarter, or by 0.04 × 10²¹ V/m² where it is small.", "Where the asymmetry is near 1, Vzz's sign and axis say little."]}, "run_times": {"this_property": ["r²SCAN single point with electric field gradients (28 atoms, 168 k-points): 88 s on 4 vCPUs (Intel Xeon).", "r²SCAN single point with electric field gradients on a coarser k-mesh as a check (28 atoms, 108 k-points): 1.7 min on 4 vCPUs (Intel Xeon).", "r²SCAN single point (28 atoms, 140 k-points): 44 s on 16 vCPUs (AMD EPYC).", "Together these used 24 vCPU-minutes."]}}